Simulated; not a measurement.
{"property": "XPS core-level shifts at a defect", "host": "zinc-blende GaAs", "formula": "GaAs", "space_group": "F-43m", "defect": "Cd on a site of Ga", "symbol": "Cd_Ga(-1)", "charge": -1, "series": ["Core-level shifts of the host's atoms around a guest on a site of Ga in zinc-blende GaAs"], "method": "Every value is calculated by DFT, and not measured, in the plane-wave PAW program VASP 6.6.1. The cell has 216 sites, on a lattice from r²SCAN in our DFT code, with one mean-value k-point, a cutoff of 410 eV, a finer grid for the density than usual and the PAW files As_GW, Cd and Ga_GW. The Ga that gets a hole has Ga_d_GW instead, whose d shell is in the valence, both with the hole and without, but not in the relaxation or the table of atoms. The start is the lowest state of this charge in an earlier search of many sites, shapes and spins, in r²SCAN and HSE06. Its relaxation is in the meta-GGA r²SCAN, as a closed shell. That state's bonds, charges and core levels are used to choose at most three atoms, within 5.5 Å of the defect. On that structure, r²SCAN, the screened hybrid HSE06 and the GGA PBEsol give each one's binding energy as the difference of two total energies (ΔSCF), without and with a whole core hole. Its electron leaves the cell, the valence electrons relax, and the atoms and the other core electrons are held. The hole has no spin, and there is no spin–orbit coupling. Such an energy holds a constant of the PAW file, so only its shift is given, from a reference in the same supercell. Our own code aligns each cell with the perfect one by its far atoms' core levels, and takes out the potential of a charged defect's images, as Kumagai and Oba's point charges (Phys. Rev. B 89, 195205) in the crystal's calculated static permittivity. Bader charges are from critic2, with the smooth valence density summed in the whole density's basins, so they can differ from all-electron ones. The warm-ups start from neutral atoms' density, which in a charged cell draws a harmless warning from VASP's mixer (BRMIX).", "definitions": "A positive shift is to a higher binding energy. It's that between two peaks of one sample, with one Fermi level, in the limit of few defects. A defect that moves the Fermi level also moves all the peaks together, which isn't counted. A charged defect's own potential is counted, with no screening by free carriers or by a nearby defect of the other sign. The initial-state part is from the Kohn–Sham core level in the ground state, and the screening part is the rest, which is negative where the electrons screen the hole better than at the reference. The final state is the one that an SCF with a closed shell reached, and there are no satellites, widths or intensities. Few atoms lie beside a dilute defect, so a shift doesn't show that its peak could be seen. A small v is a vacancy.", "lab_check": "This method missed its lab check, whose mark was a mean miss of 25%. On 36 shifts of a host's atom with one or two known bonds changed, r²SCAN's mean miss was 0.63 eV, or 56% of the measured shifts' mean size (59% in HSE06 and 52% in PBEsol). Of the 34 that were measured at 0.3 eV or more, it gave 33 the right sign and 1 almost no shift, but it gave the smaller shift of Si–H in silicon the wrong sign. All are lines of O, C, Si, Ge or As, so no metal's line was checked, and none was measured at a lone defect in a bulk crystal. They are of the same bond at a surface, at an interface or in a film, where its strain, screening and charge differ. Our shift was too large in 13 of the 14 where our defect was charged (mostly O–H), and too small in 15 of the 22 where it was neutral. On 6 shifts between two forms of a guest, mostly in heavily doped or implanted samples, r²SCAN's mean miss was 2.55 eV (89%), with every sign right. Most of that miss is from two shifts in SiO₂ between forms of opposite charge, which it made about 2.5 times too large.", "known_error": "In our tests in r²SCAN, a cell about twice as large moved 35 shifts at 16 charged defects by a mean 0.02 eV (1.5% of their mean size) and at most 0.08, and 12 shifts at 6 neutral ones by a mean 0.04 eV (6%) and at most 0.15, at a deep defect in silicon. A cutoff of 600 eV with harder PAW files for the light elements moved 20 shifts by a mean 0.01 eV (0.7%). Like atoms' core levels in the perfect cells differ by up to 0.04 eV, and mostly by under 0.01, so a shift of under 0.1 eV means little. Searching 47 defects again, with three times the random moves, found a state that was over 0.1 eV lower at 5 of their 154 stable charges (3%), all in oxides.", "notes": ["Cd's own line isn't given, as this defect is the reference for Cd's other forms in this crystal.", "With one k-point, atoms that should be alike beside a deep defect in silicon can differ in their places and shifts, and the most shifted of them is the one given. This host's narrow gap probably gives it the same error.", "This PAW file for As freezes the shallow 3d shell that holds the hole, which can put its shifts off, above all beside O or F. "], "lines": [{"line": "As 3d", "atom": "As5", "which": "the As whose bonds the defect changes most, or one of several such, which is on or near a site of its own, 2.6 Å from the nearest part of the defect", "neighbours_in_r²SCAN": "3 Ga at 2.41 Å and 1 Cd at 2.58 Å", "Bader_charge_in_r²SCAN_e": -0.68, "against": "the line of As in the perfect crystal", "shift_eV": {"r²SCAN": -0.6, "HSE06": -0.61, "PBEsol": -0.54}, "agreement_between_methods": "The three methods agree on the sign. They span 0.07 eV, or 12% of their mean size.", "parts_in_r²SCAN_eV": {"initial_state": -0.62, "screening": 0.02}, "alignment_and_images_included_in_r²SCAN_eV": -0.18, "reference_sites_in_r²SCAN": [{"neighbours": "4 Ga at 2.45 Å", "Bader_charge_e": -0.67}]}, {"line": "Ga 2p", "atom": "Ga9", "which": "of the Ga at and around the defect, the one with the largest initial-state shift, which is on or near a site of its own, 4.0 Å from the nearest part of the defect", "neighbours_in_r²SCAN": "4 As at 2.41 to 2.47 Å", "Bader_charge_in_r²SCAN_e": 0.67, "against": "the line of Ga in the perfect crystal", "shift_eV": {"r²SCAN": -0.28, "HSE06": -0.28, "PBEsol": -0.26}, "agreement_between_methods": "The three methods agree on the sign. They span 0.02 eV, or 7% of their mean size.", "parts_in_r²SCAN_eV": {"initial_state": -0.28, "screening": 0.0}, "alignment_and_images_included_in_r²SCAN_eV": -0.17, "reference_sites_in_r²SCAN": [{"neighbours": "4 As at 2.45 Å", "Bader_charge_e": 0.67}]}], "structure_in_r²SCAN": {"shape": "One Cd lies on a 4-fold site of Ga, with 4 As at 2.58 Å.", "largest_force_eV_per_Å": 0.01, "triplet_above_the_closed_shell_at_this_structure_and_k_point_eV": 1.51, "nearest_and_most_shifted_atoms": {"columns": "atom, x, y and z (Å from the defect's middle), Bader charge (e), and initial-state shift (eV; As 3d and Ga 2p) from its own site in the perfect crystal, or for one of the defect's own atoms from its reference. The initial-state shifts of Ga are rough here, with the d shell frozen, which has moved them by up to 0.6 eV, or more than their size", "rows": ["Cd1 0.000 0.000 0.000 +0.51 –", "As2 -1.488 1.488 -1.491 -0.68 -0.61", "As3 1.492 1.488 1.490 -0.68 -0.62", "As4 -1.488 -1.492 1.490 -0.68 -0.62", "As5 1.492 -1.491 -1.489 -0.68 -0.62", "Ga6 -2.846 2.846 -0.028 +0.67 -0.30", "Ga7 -0.025 2.847 -2.848 +0.67 -0.30", "Ga8 -2.846 0.025 -2.849 +0.67 -0.30", "Ga9 -2.846 -0.033 2.851 +0.67 -0.30", "Ga10 0.034 2.847 2.850 +0.67 -0.30", "Ga11 2.853 2.847 0.031 +0.67 -0.30", "Ga12 -0.027 -2.851 2.850 +0.67 -0.30", "Ga13 -2.847 -2.853 0.032 +0.67 -0.30", "Ga14 2.851 0.027 2.849 +0.67 -0.30", "Ga15 0.033 -2.853 -2.848 +0.67 -0.30", "Ga16 2.853 -0.033 -2.849 +0.67 -0.30"]}, "primitive_cell_Å": ["2.8340 -2.8341 0.0000", "-2.8340 0.0000 -2.8340", "2.8340 2.8341 0.0000"], "supercell_matrix": [[3, 6, 3], [3, 0, 3], [3, 0, -3]], "nearest_image_Å": 17}, "run_times": ["r²SCAN relaxation in VASP, with core levels and a triplet's single point (216 atoms): 709 s on 16 vCPUs (Intel Xeon).", "r²SCAN relaxation of the perfect cell in VASP, with core levels (216 atoms): 655 s on 16 vCPUs (AMD EPYC).", "r²SCAN single point in VASP, and its Bader charges in critic2, 2 runs (216 atoms): 976 to 1,210 s each on 16 vCPUs (AMD EPYC).", "r²SCAN single points without a core hole and with each, in VASP, from a semilocal warm-up, 4 runs (216 atoms): 616 to 1,392 s each on 16 vCPUs (AMD EPYC, Intel Xeon).", "HSE06 single point without a core hole, in VASP, from a semilocal warm-up, 4 runs (216 atoms): 1,531 to 2,547 s each on 16 vCPUs (AMD EPYC).", "HSE06 single point with a core hole, in VASP, from a semilocal warm-up, 4 runs (216 atoms): 1,613 to 2,313 s each on 16 vCPUs (AMD EPYC, Intel Xeon).", "PBEsol single points without a core hole and with each, in VASP, from a semilocal warm-up, 4 runs (216 atoms): 437 to 630 s each on 16 vCPUs (AMD EPYC).", "PBEsol single point without a core hole, in VASP, from a semilocal warm-up (216 atoms): 140 s on 16 vCPUs (Intel Xeon)."]}